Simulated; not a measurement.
{"formula": "V3Se2S4", "space_group": "P3m1", "property": "band gap and magnetic moments under pressure", "method": {"name": "r²SCAN+rVV10, from cells of slightly less and more volume with the shape and atoms relaxed, at 0 K", "program": "dft", "known_error": "In our tests of r²SCAN on nine mostly stiff crystals without moments, the gap's dE/d ln V was on average 1.0 eV from the measured one and its dE/dP 7 meV per GPa, though a soft crystal's error per GPa can be many times that, and those tests say nothing of a magnet's slopes."}, "notes": ["Its molecules, chains or layers are only weakly bound to one another, so the modulus, and any slope per GPa, is rough.", "The remaining notes are on the crystal's structure and ground state.", "r²SCAN+rVV10 can choose the wrong magnetic order, or give one to a crystal that really has none."], "caution": "Some of these results are doubtful; see the notes after them.", "structure": {"cell": {"a": 3.225, "c": 19.118}, "sites": [["V", "1a", 0, 0, 0], ["V", "1a", 0, 0, 0.3548], ["V", "1b", "1/3", "2/3", 0.6716], ["Se", "1b", "1/3", "2/3", 0.0843], ["Se", "1b", "1/3", "2/3", 0.9157], ["S", "1a", 0, 0, 0.5948], ["S", "1a", 0, 0, 0.7485], ["S", "1b", "1/3", "2/3", 0.278], ["S", "1b", "1/3", "2/3", 0.4317]], "relaxed_in": "r²SCAN+rVV10", "starting_structure": "a calculated one from the Alexandria database"}, "values": {"gap_slope_with_pressure_meV_per_GPa": null, "gap_slope_with_log_volume_eV": null, "least_direct_gap_slope_with_log_volume_eV": null, "log_moment_slope_with_log_volume": 0.45, "hydrostatic_bulk_modulus_GPa": 31.6}, "ground_state": {"method": "r²SCAN+rVV10", "program": "dft", "energy_above_hull_meV_per_atom": 66, "band_gap_eV": 0.05, "magnetic_order": "antiferromagnetic", "kind_of_order_is_decided_in_this_method": false}, "notes_on_the_results": {"notes": ["With 1% less and more volume (steps of 0.01 in ln V), and the shape and atoms relaxed, in the same magnetic order, the pressure changes by +0.33 and −0.30 GPa, which is a bulk modulus of 31.6 GPa. Each 1% of volume changes a by 0.12% and c by 0.76%.", "The r²SCAN+rVV10 gap falls under 0.05 eV, which counts as none, when squeezed and once the atoms are relaxed more tightly and when stretched, so no slope is given. From the squeezed cell to the stretched one, the conduction bands begin 0.048, 0.049 and 0.034 eV above the top of the valence bands.", "The integral of the spin density's size, which is 0.47 μB per atom, changes by −0.46% when squeezed and by +0.44% when stretched, so d ln m/d ln V is 0.45.", "Its elastic constants didn't settle whether the structure is mechanically stable, and these results are for it with its symmetry kept.", "The remaining notes are on the crystal's structure and ground state.", "The magnetic order is undecided, since the lowest states are too close to rank with confidence.", "Calculated moments can open a gap as narrow as this crystal's in one that is really a metal, as r²SCAN's do in TaSe₂, though a real gap may also be wider."]}, "run_times": {"this_property": ["r²SCAN+rVV10 relaxation in a fixed cell, 5 runs (18 atoms, 441 k-points, spin-polarised): from 47 s (1 step) to 2.1 min (5 steps) on 16 vCPUs, summing to 6.3 min.", "r²SCAN+rVV10 single point with band energies, 3 runs (18 atoms, 441 k-points, spin-polarised): from 68 s (bands at 94 k-points) to 1.7 min (bands at 95 k-points) on 16 vCPUs (Intel Xeon), summing to 4.2 min.", "Together these used 2.8 vCPU-hours."]}}